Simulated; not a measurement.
{"series": "Ru through monolayer h-BN with no defect, under biaxial tension", "what_changes": "the strain", "about": "These values are gathered from the members' own records, and the series may have further members that aren't given here. A pair of members is compared in the methods that have both. The methods disagree on it if two put it in opposite orders, each by more than any stated margin, and it's otherwise too close to tell if one is within that margin. Signs are counted likewise. A percentage is null where the mean size is within the margin. Agreement between methods doesn't show that they're right.", "quantities": [{"quantity": "the barrier for one neutral atom to pass through, from where it lands on the upper face (0 where it falls into the opening; a low one can hide a deep trap, as it leaves out the energy to get away), in eV", "methods_and_checks": ["Plane-wave PAW DFT in our DFT code, on a neutral, free-standing sheet. r²SCAN+rVV10 (in TaS₂ and NbS₂, rev-vdW-DF2) relaxed the minima and paths, which the learned potential PET-MAD-S 1.6 proposed, and the other functionals are single points at its structures. The barriers are unchecked, as we found no measured one for a metal's passage through a known opening. Against related measurements, mostly on supported sheets or bulk crystals, r²SCAN+rVV10 missed two of our marks. Taking a top under the free atom's energy plus 0.3 eV as passable, it gave 4 of 5 reported outcomes (3 of them inferred with DFT's help), but not the only one that was blocked, Au at bilayer silica. For K on graphene it gave a binding 46% (0.46 eV) stronger, and a height just over 7% lower, than those on graphite, against marks of 25% and 7%. It met our marks on 6 bond lengths in graphene's holes (1.2% off on average; 4 are EXAFS fits of N-doped carbon powders) and on adatoms' sites and magnetism (5 of 6 right, but not Co's site). The search can miss a lower path or minimum. A second one, with other random starts and twice the effort, moved 5 of 58 random cases' barriers by over 0.1 eV: one down by 0.4 eV (53%), and four up by 8 to 14%. Another learned potential led DFT to a barrier over 0.1 eV lower in 2 of 27 (by 4 to 5%), and to such a deeper minimum in 1 of 28 (by 7% of its binding). Cells about twice as large moved 10 barriers by 0.05 eV on average (1.5% of their mean, but 45% of the smallest), and their binding energies by up to 7%, though the cases that depend most on the k-mesh weren't among them. In 4 cases VASP, on the same structures, differed by up to 0.02 eV in the barrier (at most 8%) and up to 0.13 eV in the binding energy (29% of that one)."], "members": [{"member": "0%", "note": "The top is a crossing of two electronic states, and not a smooth saddle. Other functionals would put that crossing elsewhere, so their single points there are probably too low.", "r²SCAN+rVV10": 5.51, "HSE06+rVV10": 6.03, "rev-vdW-DF2": 4.95, "RPBE": 4.82}, {"member": "2%", "r²SCAN+rVV10": 5.29, "HSE06+rVV10": 5.69, "rev-vdW-DF2": 5.03, "RPBE": 5.09}, {"member": "4%", "r²SCAN+rVV10": 4.48, "HSE06+rVV10": 4.78, "rev-vdW-DF2": 4.36, "RPBE": 4.59}, {"member": "6%", "r²SCAN+rVV10": 3.16, "HSE06+rVV10": 3.31, "rev-vdW-DF2": 3.19, "RPBE": 3.56}], "agreement": {"margin": 0.1, "all methods": {"on_each_member's_sign": {"agree": 4, "disagree": 0}, "on_each_pair's_order": {"agree": 5, "disagree": 1}}, "HSE06+rVV10 against r²SCAN+rVV10": {"on_each_member's_sign": {"agree": 4, "disagree": 0}, "on_each_pair's_order": {"agree": 6, "disagree": 0}, "mean_difference": 0.343, "mean_absolute_difference_as_percent_of_the_mean_size": 7.4, "mean_absolute_difference_in_changes_between_members_as_percent_of_their_mean_size": 15.4}, "rev-vdW-DF2 against r²SCAN+rVV10": {"on_each_member's_sign": {"agree": 4, "disagree": 0}, "on_each_pair's_order": {"agree": 5, "disagree": 0, "too_close_to_tell": 1}, "mean_difference": -0.227, "mean_absolute_difference_as_percent_of_the_mean_size": 5.3, "mean_absolute_difference_in_changes_between_members_as_percent_of_their_mean_size": 24.3}, "RPBE against r²SCAN+rVV10": {"on_each_member's_sign": {"agree": 4, "disagree": 0}, "on_each_pair's_order": {"agree": 5, "disagree": 1}, "mean_difference": -0.095, "mean_absolute_difference_as_percent_of_the_mean_size": 7.6, "mean_absolute_difference_in_changes_between_members_as_percent_of_their_mean_size": 45.5}}}, {"quantity": "the atom's binding energy in the deepest minimum that was found at the opening with the sheet's atoms in their places, from the free atom (positive where it binds), in eV", "methods_and_checks": ["Plane-wave PAW DFT in our DFT code, on a neutral, free-standing sheet. r²SCAN+rVV10 (in TaS₂ and NbS₂, rev-vdW-DF2) relaxed the minima and paths, which the learned potential PET-MAD-S 1.6 proposed, and the other functionals are single points at its structures. The barriers are unchecked, as we found no measured one for a metal's passage through a known opening. Against related measurements, mostly on supported sheets or bulk crystals, r²SCAN+rVV10 missed two of our marks. Taking a top under the free atom's energy plus 0.3 eV as passable, it gave 4 of 5 reported outcomes (3 of them inferred with DFT's help), but not the only one that was blocked, Au at bilayer silica. For K on graphene it gave a binding 46% (0.46 eV) stronger, and a height just over 7% lower, than those on graphite, against marks of 25% and 7%. It met our marks on 6 bond lengths in graphene's holes (1.2% off on average; 4 are EXAFS fits of N-doped carbon powders) and on adatoms' sites and magnetism (5 of 6 right, but not Co's site). The search can miss a lower path or minimum. A second one, with other random starts and twice the effort, moved 5 of 58 random cases' barriers by over 0.1 eV: one down by 0.4 eV (53%), and four up by 8 to 14%. Another learned potential led DFT to a barrier over 0.1 eV lower in 2 of 27 (by 4 to 5%), and to such a deeper minimum in 1 of 28 (by 7% of its binding). Cells about twice as large moved 10 barriers by 0.05 eV on average (1.5% of their mean, but 45% of the smallest), and their binding energies by up to 7%, though the cases that depend most on the k-mesh weren't among them. In 4 cases VASP, on the same structures, differed by up to 0.02 eV in the barrier (at most 8%) and up to 0.13 eV in the binding energy (29% of that one)."], "members": [{"member": "0%", "note": "The top is a crossing of two electronic states, and not a smooth saddle. Other functionals would put that crossing elsewhere, so their single points there are probably too low.", "r²SCAN+rVV10": 0.89, "HSE06+rVV10": 0.8, "rev-vdW-DF2": 1.15, "RPBE": 0.34}, {"member": "2%", "r²SCAN+rVV10": 1.07, "HSE06+rVV10": 0.98, "rev-vdW-DF2": 1.33, "RPBE": 0.53}, {"member": "4%", "r²SCAN+rVV10": 1.27, "HSE06+rVV10": 1.17, "rev-vdW-DF2": 1.52, "RPBE": 0.73}, {"member": "6%", "r²SCAN+rVV10": 1.47, "HSE06+rVV10": 1.36, "rev-vdW-DF2": 1.71, "RPBE": 0.94}], "agreement": {"margin": 0.1, "all methods": {"on_each_member's_sign": {"agree": 4, "disagree": 0}, "on_each_pair's_order": {"agree": 6, "disagree": 0}}, "HSE06+rVV10 against r²SCAN+rVV10": {"on_each_member's_sign": {"agree": 4, "disagree": 0}, "on_each_pair's_order": {"agree": 6, "disagree": 0}, "mean_difference": -0.0975, "mean_absolute_difference_as_percent_of_the_mean_size": 8.3, "mean_absolute_difference_in_changes_between_members_as_percent_of_their_mean_size": 3.6}, "rev-vdW-DF2 against r²SCAN+rVV10": {"on_each_member's_sign": {"agree": 4, "disagree": 0}, "on_each_pair's_order": {"agree": 6, "disagree": 0}, "mean_difference": 0.252, "mean_absolute_difference_as_percent_of_the_mean_size": 21.5, "mean_absolute_difference_in_changes_between_members_as_percent_of_their_mean_size": 3.6}, "RPBE against r²SCAN+rVV10": {"on_each_member's_sign": {"agree": 4, "disagree": 0}, "on_each_pair's_order": {"agree": 6, "disagree": 0}, "mean_difference": -0.54, "mean_absolute_difference_as_percent_of_the_mean_size": 46.0, "mean_absolute_difference_in_changes_between_members_as_percent_of_their_mean_size": 3.1}}}]}